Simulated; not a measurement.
{"formula": "ZnCl2", "space_group": "I-42d", "property": "band gap under pressure", "method": {"name": "r²SCAN+rVV10, from cells of slightly less and more volume with the shape and atoms relaxed, at 0 K", "program": "dft", "known_error": "In our tests of r²SCAN on nine mostly stiff crystals without moments, the gap's dE/d ln V was on average 1.0 eV from the measured one and its dE/dP 7 meV per GPa, though a soft crystal's error per GPa can be many times that."}, "notes": ["The remaining notes are on the crystal's structure and ground state.", "The gap of a halide in r²SCAN+rVV10 is typically 25 to 35% too narrow, by our tests."], "caution": "Some of these results are doubtful; see the notes after them.", "structure": {"cell": {"a": 5.287, "c": 10.303}, "sites": [["Zn", "4a", 0, 0, 0], ["Cl", "8d", 0.2503, 0.25, 0.125]], "relaxed_in": "r²SCAN+rVV10", "starting_structure": "a calculated one from the Materials Project"}, "values": {"gap_slope_with_pressure_meV_per_GPa": -38.1, "gap_slope_with_log_volume_eV": 0.59, "least_direct_gap_slope_with_log_volume_eV": 0.59, "hydrostatic_bulk_modulus_GPa": 15.4}, "measured": ["Measured on ZnCl2 (phase not stated): bulk modulus 15.1 GPa (low-pressure phase).", "Measured on ZnCl2 (distorted CdI2 type): bulk modulus 45 GPa (high-pressure phase).", "Measured on ZnCl2 (low-pressure phase): bulk modulus 15.1 GPa."], "ground_state": {"method": "r²SCAN+rVV10", "program": "dft", "energy_above_hull_meV_per_atom": 0, "band_gap_eV": 4.6, "magnetic_order": "none"}, "notes_on_the_results": {"notes": ["With 2% less and more volume (steps of 0.02 in ln V), and the shape and atoms relaxed, the pressure changes by +0.34 and −0.28 GPa, which is a bulk modulus of 15.4 GPa. Each 1% of volume changes a by 0.54% and c by −0.08%.", "The r²SCAN+rVV10 gap changes by −10 meV when squeezed and by +13 meV when stretched, so dE/d ln V is 0.59 eV and dE/dP is −38.1 meV per GPa.", "The gap stays direct, so the least direct gap has nearly the same slope.", "A slope of under 1 eV in the volume is within the method's error, so even its sign is unsure."]}, "run_times": {"this_property": ["r²SCAN+rVV10 relaxation in a fixed cell, 7 runs (6 atoms, 245 k-points): from 10 s (1 step) to 17 s (3 steps) on 4 vCPUs (AMD EPYC), summing to 88 s.", "r²SCAN+rVV10 single point with band energies, 3 runs (6 atoms, 75 k-points, bands at 40 k-points): 8 to 9 s each on 4 vCPUs (AMD EPYC), summing to 25 s.", "Together these used 7.5 vCPU-minutes."]}}